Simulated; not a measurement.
{"formula": "C4H18Cl6Hg3N2O2S2", "space_group": "P-1", "property": "electric field gradients and quadrupole couplings", "method": {"name": "r²SCAN+rVV10", "program": "dft", "known_error": "These runs use's own PAW data, which differ from the ground state's."}, "notes": ["The gradients are for atoms at rest. Vzz is the tensor's principal value of largest size. A coupling is the size of eQVzz/h, for the isotope's tabulated quadrupole moment Q (Stone, IAEA, INDC(NDS)-0833, 2021). A site's number counts its element's sites in the structure's order.", "Spin–orbit coupling is left out, which can move the gradients at and beside Hg. In our tests it moved some heavy elements' by next to nothing, and Bi's in Bi₂Se₃ by over half.", "Our tests had no ²H, and no ¹⁴N in a molecule. Where water or a CH₃, NH₃ or NH₄ group turns, a measured coupling is an average, and can be far smaller.", "The remaining notes are on the crystal's structure and ground state.", "The gap in r²SCAN+rVV10 is typically 20 to 30% too narrow, by our tests."], "caution": "Some of these results are doubtful; see the notes after them.", "values": {"sites": {"N": {"Vzz_1e21_V_per_m2": 2.22, "asymmetry": 0.35, "isotope": "14N", "quadrupole_coupling_size_MHz": 1.1, "highest_NQR_line_MHz": 0.919}, "H1": {"Vzz_1e21_V_per_m2": 2.56, "asymmetry": 0.04, "isotope": "2H", "quadrupole_coupling_size_MHz": 0.177, "highest_NQR_line_MHz": 0.135}, "H2": {"Vzz_1e21_V_per_m2": 2.24, "asymmetry": 0.03, "isotope": "2H", "quadrupole_coupling_size_MHz": 0.155, "highest_NQR_line_MHz": 0.117}, "H3": {"Vzz_1e21_V_per_m2": 2.6, "asymmetry": 0.07, "isotope": "2H", "quadrupole_coupling_size_MHz": 0.179, "highest_NQR_line_MHz": 0.138}, "H4": {"Vzz_1e21_V_per_m2": 2.55, "asymmetry": 0.06, "isotope": "2H", "quadrupole_coupling_size_MHz": 0.176, "highest_NQR_line_MHz": 0.135}, "H5": {"Vzz_1e21_V_per_m2": 2.92, "asymmetry": 0.01, "isotope": "2H", "quadrupole_coupling_size_MHz": 0.202, "highest_NQR_line_MHz": 0.152}, "H6": {"Vzz_1e21_V_per_m2": 3.6, "asymmetry": 0.13, "isotope": "2H", "quadrupole_coupling_size_MHz": 0.249, "highest_NQR_line_MHz": 0.195}, "H7": {"Vzz_1e21_V_per_m2": 2.57, "asymmetry": 0.07, "isotope": "2H", "quadrupole_coupling_size_MHz": 0.178, "highest_NQR_line_MHz": 0.136}, "H8": {"Vzz_1e21_V_per_m2": 2.65, "asymmetry": 0.03, "isotope": "2H", "quadrupole_coupling_size_MHz": 0.183, "highest_NQR_line_MHz": 0.139}, "H9": {"Vzz_1e21_V_per_m2": 3.51, "asymmetry": 0.13, "isotope": "2H", "quadrupole_coupling_size_MHz": 0.243, "highest_NQR_line_MHz": 0.19}, "Hg1": {"Vzz_1e21_V_per_m2": -50.1, "asymmetry": 0.21, "Vzz_axis": "towards a neighbouring S", "isotope": "201Hg", "quadrupole_coupling_size_MHz": 469, "highest_NQR_line_MHz": 236}, "Hg2": {"Vzz_1e21_V_per_m2": -39.0, "asymmetry": 0.1, "Vzz_axis": "along its bonds to Cl and S", "isotope": "201Hg", "quadrupole_coupling_size_MHz": 365, "highest_NQR_line_MHz": 183}, "C1": {"Vzz_1e21_V_per_m2": 3.26, "asymmetry": 0.47}, "C2": {"Vzz_1e21_V_per_m2": 3.7, "asymmetry": 0.45}, "O": {"Vzz_1e21_V_per_m2": -13.5, "asymmetry": 0.81, "isotope": "17O", "quadrupole_coupling_size_MHz": 8.36, "highest_NQR_line_MHz": 2.28}, "S": {"Vzz_1e21_V_per_m2": -12.2, "asymmetry": 0.96, "isotope": "33S", "quadrupole_coupling_size_MHz": 20.5, "highest_NQR_line_MHz": 11.7}, "Cl1": {"Vzz_1e21_V_per_m2": 16.6, "asymmetry": 0.32, "isotope": "35Cl", "quadrupole_coupling_size_MHz": 32.8, "highest_NQR_line_MHz": 16.7}, "Cl2": {"Vzz_1e21_V_per_m2": 2.28, "asymmetry": 0.67, "isotope": "35Cl", "quadrupole_coupling_size_MHz": 4.51, "highest_NQR_line_MHz": 2.42}, "Cl3": {"Vzz_1e21_V_per_m2": -4.79, "asymmetry": 0.78, "isotope": "35Cl", "quadrupole_coupling_size_MHz": 9.46, "highest_NQR_line_MHz": 5.19}}}, "structure": {"cell": {"a": 6.81, "b": 8.608, "c": 8.865, "alpha": 110.48, "beta": 102.06, "gamma": 99.38}, "sites": [["N", "2i", 0.1586, 0.6995, 0.462], ["H", "2i", -0.009, 0.6675, 0.1094], ["H", "2i", 0.0222, 0.668, 0.4928], ["H", "2i", 0.1305, 0.9387, 0.4697], ["H", "2i", 0.1701, 0.3378, 0.7591], ["H", "2i", 0.1865, 0.5883, 0.3883], ["H", "2i", 0.2714, 0.3005, 0.3974], ["H", "2i", 0.2871, 0.8487, 0.3459], ["H", "2i", 0.2822, 0.7547, 0.5704], ["H", "2i", 0.3453, 0.4162, 0.5861], ["Hg", "1a", 0, 0, 0], ["Hg", "2i", 0.5024, 0.2509, 0.0009], ["C", "2i", 0.045, 0.2563, 0.7778], ["C", "2i", 0.1431, 0.8206, 0.3773], ["O", "2i", 0.2314, 0.3844, 0.4843], ["S", "2i", 0.1571, 0.0879, 0.811], ["Cl", "2i", 0.1348, 0.6812, 0.849], ["Cl", "2i", 0.4098, 0.1058, 0.2443], ["Cl", "2i", 0.4135, 0.5477, 0.1905]], "relaxed_in": "r²SCAN+rVV10", "starting_structure": "a measured one from the Crystallography Open Database"}, "ground_state": {"method": "r²SCAN+rVV10", "program": "dft", "energy_above_hull_meV_per_atom": 63, "magnetic_order": "none"}, "notes_on_the_results": {"notes": ["We haven't compared a gradient at Hg1 and Hg2 with measurement, so the known error doesn't cover it.", "Where the asymmetry is near 1, Vzz's sign and axis say little."]}, "run_times": {"this_property": ["r²SCAN+rVV10 single point with electric field gradients (37 atoms, 96 k-points): 60 s on 4 vCPUs (Intel Xeon)."]}}